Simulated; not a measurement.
{"formula": "ScSe2", "space_group": "C2/m", "property": "refractive index and optical absorption", "method": {"name": "r²SCAN by independent particles, moved to HSE06's gap, without excitons, local fields, phonons or spin–orbit coupling", "program": "dft", "known_error": "In our tests on 54 crystals with direct gaps over 1.2 eV, it missed the refractive index measured below the gap by 3% on average, while Abbe numbers were about a quarter too high, and absorption near the edge was often only half the measured."}, "notes": ["Local fields, which are strong in a molecule or a molecular ion, would lower the index most along its bonds, and can halve the birefringence.", "The onsets share the error of HSE06's gap. In our tests on 150 semiconductors to which it gave 1 to 4 eV, HSE06 missed the measured gap by 0.3 eV on average, and was up to about 1 eV too narrow in ionic ones.", "Coordinates of k are in the reciprocal axes of the conventional cell.", "The remaining notes are on the crystal's structure and ground state.", "The gap in r²SCAN is typically 20 to 30% too narrow, by our tests."], "caution": "Some of these results are doubtful; see the notes after them.", "structure": {"cell": {"a": 9.176, "b": 4.151, "c": 7.324, "beta": 95.02}, "sites": [["Sc", "4i", 0.1823, 0, 0.2171], ["Se", "4i", 0.1299, 0, 0.8503], ["Se", "4i", 0.3815, 0, 0.548]], "relaxed_in": "r²SCAN", "starting_structure": "a calculated one from the Alexandria database"}, "values": {"refractive_index_at_long_wavelengths": 2.99, "electronic_permittivity": 8.93, "refractive_index_at_589_nm": 3.52, "refractive_index_at_589_nm_by_polarisation": {"along b": 3.15, "at 33° from c": 3.27, "at 28° from a": 4.06}, "birefringence_at_long_wavelengths": 0.609, "birefringence_at_589_nm": 0.909, "abbe_number": null, "onset_of_direct_absorption_at_1_per_μm_eV": 2.04, "onset_above_band_gap_eV": 0.1, "onset_of_direct_absorption_at_10_per_μm_eV": 2.55, "direct_absorption_at_589_nm_per_μm": 2.0, "efficiency_of_an_ideal_solar_cell_0.5_μm_thick_by_direct_absorption_percent": 19.9}, "ground_state": {"method": "r²SCAN", "program": "dft", "energy_above_hull_meV_per_atom": 98, "magnetic_order": "none"}, "notes_on_the_results": {"notes": ["Every transition is moved up by 0.57 eV, which makes the least direct gap 2.03 eV, as in HSE06. The band gap in HSE06 is 1.94 eV, and without phonons nothing is absorbed between the two.", "The transition across r²SCAN's least direct gap, at a point near k = (0.92, 0.05, 0.26), is weak: its Kane energy 2|p|²/m is 0.36 eV, as a mean over polarisations. The first transition at that point whose mean Kane energy is 1 eV or more lies 1.26 eV higher.", "Some polarisation reaches 1 per μm at 2.03 eV, and at 2.20 eV all of them do, a spread of 0.17 eV. The first polarisation lies at 35° from a and the last at 44° from c, 86° apart.", "Up to 9 eV, the mean ε₂, smoothed, has peaks of 12 at 3.4 eV and 13 at 4.6 eV.", "Light of 589 nm lies above the direct gap, so the index there is the real part of a complex one, which we haven't tested and which can change fast with the wavelength. The mean index rises by 0.6429 from 656 to 486 nm, for an Abbe number of 3.9, which doesn't count, since the crystal absorbs at or near those wavelengths.", "Sunlight (AM1.5G) offers 15.9 mA/cm² above the band gap of 1.94 eV, of which a film 500 nm thick on a mirror, with no reflection at its front, absorbs 13.2 by direct transitions. With only the radiative loss of a perfect absorber with that gap, a film's efficiency would be 19.9%.", "The remaining notes are on the crystal's structure and ground state.", "Another structure of this formula, one from Alexandria in space group C2/m too but with its atoms arranged differently, lies 40 meV per atom below the crystal."]}, "run_times": {"this_property": ["HSE06 single point with band energies (6 atoms, 108 k-points, bands at 10 k-points): 26 s on 16 vCPUs (AMD EPYC).", "r²SCAN single point with independent-particle optics, 2 runs (6 atoms, 120 k-points): 6 s (1 k-point for the optics, 20 empty bands) and 3.3 min (37 empty bands) on 4 vCPUs (AMD EPYC).", "Together these used 21 vCPU-minutes."]}}